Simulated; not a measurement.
{"formula": "NaNd4N2I7", "space_group": "Pna2_1", "property": "refractive index and optical absorption", "method": {"name": "r²SCAN+rVV10 by independent particles, moved to HSE06's gap, without excitons, local fields, phonons or spin–orbit coupling", "program": "our DFT code", "known_error": "We have no test with 4f electrons held in the core, and in our tests on 54 other crystals with direct gaps over 1.2 eV, it missed the refractive index measured below the gap by 3% on average."}, "notes": ["If p, d or f levels of I form a band edge, spin–orbit coupling mixes them, which can brighten a weak or forbidden transition, though not one that parity forbids, and can shrink the spread between polarisations. The 4f electrons of Nd are held in the core, so every transition from or to them is missing, and the real crystal can absorb light below these onsets.", "The onsets share the error of HSE06's gap. In our tests on six semiconductors with 4f electrons in the core, HSE06's gap was narrower than the measured one, mostly an edge of absorption, by 0.35 eV on average and by up to 0.6.", "The remaining notes are on the crystal's structure and ground state.", "Nd is calculated as trivalent, with its 4f electrons held in the core, so their moment and levels are left out. Its PAW file is pslibrary's, regenerated with an added f projector that was set by agreement with VASP.", "The gap in r²SCAN+rVV10 is usually too narrow, but the 4f levels that are left out, above all Pr's and Tb's, can really lie inside a wide gap, and make the real one narrower still.", "With spin–orbit coupling a gap in r²SCAN+rVV10 is usually too narrow, so it needn't be nearer the real one than the gap without.", "The ground state's values with spin–orbit coupling are our DFT code's without it, plus the changes that VASP finds in r²SCAN, since our DFT code can't add it with our PAW files that hold 4f electrons in the core."], "caution": "Some of these results are doubtful; see the notes after them.", "values": {"refractive_index_at_long_wavelengths": 2.21, "electronic_permittivity": 4.87, "refractive_index_at_589_nm": 2.3, "refractive_index_at_589_nm_by_polarisation": {"along a": 2.25, "along b": 2.32, "along c": 2.34}, "birefringence_at_long_wavelengths": 0.072, "birefringence_at_589_nm": 0.088, "abbe_number": 17, "onset_of_direct_absorption_at_1_per_μm_eV": 3.91, "onset_above_band_gap_eV": 0.32, "onset_of_direct_absorption_at_10_per_μm_eV": 4.14, "direct_absorption_at_589_nm_per_μm": 0, "efficiency_of_an_ideal_solar_cell_0.5_μm_thick_by_direct_absorption_percent": 0.3}, "structure": {"cell": {"a": 13.99, "b": 10.817, "c": 12.041}, "sites": [["Na", "4a", 0.0985, 0.0534, 0], ["Nd", "4a", 0.0851, 0.3724, 0.3316], ["Nd", "4a", 0.0867, 0.623, 0.5666], ["Nd", "4a", 0.0905, 0.395, 0.8122], ["Nd", "4a", 0.102, 0.5925, 0.0758], ["N", "4a", 0.0031, 0.4869, 0.1968], ["N", "4a", 0.0038, 0.498, 0.9464], ["I", "4a", 0.0149, 0.8546, 0.7071], ["I", "4a", 0.0281, 0.1789, 0.537], ["I", "4a", 0.0518, 0.8218, 0.3591], ["I", "4a", 0.2086, 0.3145, 0.049], ["I", "4a", 0.2283, 0.6396, 0.8447], ["I", "4a", 0.2375, 0.4006, 0.5899], ["I", "4a", 0.2537, 0.5697, 0.2898]], "relaxed_in": "r²SCAN+rVV10", "starting_structure": "a calculated one from the Materials Project"}, "ground_state": {"method": "r²SCAN+rVV10", "program": "our DFT code", "energy_above_hull_meV_per_atom": 0, "magnetic_order_without_4f_moments": "none"}, "notes_on_the_results": {"notes": ["Every transition is moved up by 0.58 eV, which makes the least direct gap 3.60 eV, as in HSE06. That is also its band gap, to within 0.02 eV.", "The transition across r²SCAN+rVV10's least direct gap, at Γ, is forbidden or nearly so: its Kane energy 2|p|²/m is under 0.01 eV. The first transition at that point whose mean Kane energy is 1 eV or more lies 0.69 eV higher.", "Direct absorption that is under 1 per μm, but can still matter in a thick piece, begins at the least direct gap of 3.60 eV.", "Some polarisation reaches 1 per μm at 3.70 eV, and at 3.96 eV all of them do, a spread of 0.26 eV. By axis, it is first reached at 3.96 eV along a, 3.89 eV along b and 3.70 eV along c. In between, the strongest absorption falls back to 0.83 per μm, at 3.81 eV.", "Up to 11 eV, the mean ε₂, smoothed by 0.1 eV, has a peak of 6.9 at 5.4 eV.", "Spin–orbit coupling, which is left out, narrows the least direct gap by an estimated 0.17 eV, and may move the onsets by as much.", "The remaining notes are on the crystal's structure and ground state.", "The ground state's band edges weren't searched for again with spin–orbit coupling, so its gap with that may be too wide."]}, "run_times": {"this_property": ["Our DFT code, HSE06 single point with band energies (56 atoms, 2 k-points, bands at 1 k-point): 34 min on 32 vCPUs (Intel Xeon).", "Our DFT code, r²SCAN+rVV10 single point with independent-particle optics (56 atoms, 12 k-points, 756 bands, k·p interpolation between the k-points): 11 min on 16 vCPUs (Intel Xeon).", "Our DFT code, r²SCAN+rVV10 single point with independent-particle optics (56 atoms, 12 k-points, 1 k-point for the optics, 207 empty bands): 2.4 min on 16 vCPUs (AMD EPYC).", "Together these used 22 vCPU-hours."]}}